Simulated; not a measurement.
{"formula": "K2MnCl4", "space_group": "P2_1/c", "property": "magnetic ground state among collinear orders", "method": {"name": "r²SCAN+U+rVV10 (U = 1.7 eV on Mn)", "program": "dft", "known_error": "On oxides and halides with a U in our tests, it told rightly whether a magnet has a net moment or is an antiferromagnet in 158 of 184, missed measured ordered moments by 0.3 μB on average, and gave an order to 10 of 11 that really have none. Its competing phases and elements may have used any of our builds. Put on one zero, their energies agreed within 0.13 meV per atom in nine of ten, but about one magnetic run in fifty ended in another state."}, "notes": ["The moments are spins alone, and a site's is that within a sphere whose radius is about 0.4 of its atom's shortest bond.", "A label such as Cl1 counts that element's sites, in the structure's order.", "In our tests on five chlorides and bromides, the gap in r²SCAN with a U was up to 1.5 eV too narrow."], "caution": "Some of these results are doubtful; see the notes after them.", "values": {"magnetic_order": "ferromagnetic", "kind_of_order_is_decided_in_this_method": false, "net_moment_μB_per_formula_unit": 5.0, "magnetisation_T": 0.29, "site_moments_μB": {"Mn": 4.32, "Cl1": 0.04, "Cl2": 0.03, "Cl3": 0.04, "Cl4": 0.04}, "list_of_orders": [{"order": "spins opposed in all of the Mn–Mn pairs at 5.15 Å and none at 6.03 Å", "energy_meV_per_magnetic_atom": -0.1}, {"order": "spins opposed in half of the Mn–Mn pairs at 5.15 Å and none at 6.03 Å", "energy_meV_per_magnetic_atom": -0.1}, {"order": "spins opposed in half of the Mn–Mn pairs at 5.15 Å and half at 6.03 Å", "energy_meV_per_magnetic_atom": 0.0}, {"order": "spins opposed in half of the Mn–Mn pairs at 5.15 Å and all at 6.03 Å", "energy_meV_per_magnetic_atom": 0.0}, {"order": "parallel spins", "energy_meV_per_magnetic_atom": 0}]}, "structure": {"cell": {"a": 6.871, "b": 9.507, "c": 12.711, "beta": 106.78}, "sites": [["K", "4e", 0.0846, 0.0898, 0.3318], ["K", "4e", 0.2713, 0.6437, 0.5075], ["Mn", "4e", 0.3863, 0.1525, 0.6817], ["Cl", "4e", 0.1911, 0.1462, 0.1068], ["Cl", "4e", 0.263, 0.6964, 0.7797], ["Cl", "4e", 0.2859, 0.541, 0.0628], ["Cl", "4e", 0.288, 0.1041, 0.8426]], "relaxed_in": "r²SCAN+U+rVV10 (U = 1.7 eV on Mn)", "starting_structure": "a guess, made by putting other elements into another crystal's structure, and relaxing or resizing it with learned potentials"}, "ground_state": {"method": "r²SCAN+U+rVV10", "program": "dft", "energy_above_hull_meV_per_atom": 35}, "notes_on_the_results": {"notes": ["By their coarse meshes of k-points, the list's energies can be several meV off.", "The lowest orders that were compared lie within 1 meV per magnetic atom of each other, so in this method the crystal would order only below about 10 K, if at all, unless other pairs of spins couple more strongly.", "Another structure of this formula, one built by analogy with a form of Rb₂MnCl₄, in space group I4/mmm, lies 15 meV per atom below the crystal.", "The magnetic order is undecided, since the lowest states are too close to rank with confidence. One of them has opposed spins and no net moment, and the values are for another.", "No state is clearly lower than this one, of those found from 13 collinear starts. The list's distances and energies, per Mn, are from rougher runs with fewer k-points, on the structure relaxed from parallel spins. With the full k-points, and relaxed only where that promised a gain, the best other state lies 0.1 meV per Mn lower. That is so slight that parallel spins are shown by convention. The gap depends on the order: in r²SCAN+U+rVV10 and on the same k-points, another state, with opposed spins and no net moment, has a gap that is 0.27 eV wider. The list leaves out further states, from 0.0 up."]}}